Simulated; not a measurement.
{"formula": "Ba2Au6GeSb", "space_group": "C2/m", "property": "Mössbauer parameters", "of": {"nucleus": "197Au"}, "method": {"name": "r²SCAN", "program": "dft", "known_error": "Those of linear gold(I) were 11 to 38% too small, and those of square-planar gold(III) up to 1.9 mm/s off, most of all where the measured one is near zero."}, "notes": ["Spin–orbit coupling is left out, which can move the gradients at and beside Au and Sb. In our tests it moved some heavy elements' by next to nothing, and Bi's in Bi₂Se₃ by over half.", "The line was fitted to shifts from −1.47 to +2.45 mm/s, so one outside that range may be further off."], "values": {"sites": {"Au1": {"isomer_shift_mm_per_s": null, "quadrupole_splitting_mm_per_s": -2.34, "Vzz_1e21_V_per_m2": -21.7, "asymmetry": 0.35, "Vzz_axis": "at 31° to its shortest bond (to Ge)"}, "Au2": {"isomer_shift_mm_per_s": null, "quadrupole_splitting_mm_per_s": -1.55, "Vzz_1e21_V_per_m2": -14.5, "asymmetry": 0.18, "Vzz_axis": "at 27° to its shortest bond (to Ge)"}}}, "structure": {"cell": {"a": 13.238, "b": 5.72, "c": 9.145, "beta": 131.89}, "sites": [["Ba", "4i", 0.2443, 0, 0.7068], ["Au", "4i", 0.2475, 0, 0.1019], ["Au", "8j", 0.0056, 0.2509, 0.7713], ["Ge", "2a", 0, 0, 0], ["Sb", "2d", 0, 0.5, 0.5]], "relaxed_in": "r²SCAN", "starting_structure": "a calculated one from the Alexandria database"}, "ground_state": {"method": "r²SCAN", "program": "dft", "energy_above_hull_meV_per_atom": 122, "magnetic_order": "none"}, "notes_on_the_results": {"notes": ["The parameters are for atoms at rest. Velocities are for the γ ray of 77.3 keV. The splitting has the sign of eQVzz, for the ground level's tabulated quadrupole moment Q of +547 mb (Stone, IAEA, INDC(NDS)-0833, 2021). A site's number counts its element's sites in the structure's order.", "At Au1 the isomer shift comes out as +3.56 mm/s.", "At Au2 the isomer shift comes out as +3.19 mm/s.", "By Löwdin's projections in the DFT code, Au1's d orbitals hold 9.73 electrons, and dxy + dx²−y² − (dxz + dyz)/2 − dz² is +0.04, with z along the axis of Vzz; Au2's d orbitals hold 9.69 electrons, and dxy + dx²−y² − (dxz + dyz)/2 − dz² is +0.07, with z along the axis of Vzz. These counts move charge from anions to cations, so they compare only between sites with like neighbours, and to about 0.03 electron. A positive imbalance makes Vzz more positive, but uneven p orbitals, which aren't counted, often outweigh it.", "The isomer shift is against a source in Pt, from the density at the nucleus by a straight line that is fitted to the measured shifts of 12 sites. It misses those by nearly a fifth of their range, so the shift isn't given as a value."]}, "run_times": {"this_property": ["r²SCAN single point with electric field gradients (10 atoms, 1,568 k-points): 98 s on 16 vCPUs (Intel Xeon).", "r²SCAN single point with electric field gradients on a coarser k-mesh as a check (10 atoms, 768 k-points): 59 s on 16 vCPUs (Intel Xeon).", "r²SCAN single point (10 atoms, 360 k-points): 37 s on 16 vCPUs (Intel Xeon).", "Together these used 52 vCPU-minutes."]}}